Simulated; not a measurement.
{"formula": "LaCoSi", "space_group": "P4/nmm", "property": "magnetic ordering temperature, exchange couplings and magnons", "method": {"name": "r²SCAN linear response, with a classical Monte Carlo", "program": "The DFT code and UppASD 6.0.2"}, "notes": ["The spins are turned slightly, with all the electrons free to relax, and the energy is mapped on E = −Σ J e·e over pairs of unit vectors, so a positive J favours parallel spins.", "The model leaves out anisotropy, which can hold a collinear order against a small gain.", "The Curie–Weiss temperature is much rougher than an ordering temperature, and can have the wrong sign where couplings compete.", "A coupling's neighbours are the number of such pairs that an atom of its first site has, on average.", "The remaining notes are on the crystal's structure and ground state.", "r²SCAN+rVV10 can give a metal moments that are too large, or that the real one lacks, and can choose the wrong order."], "caution": "Some of these results are doubtful; see the notes after them.", "structure": {"origin_choice": 2, "cell": {"a": 4.048, "c": 7.217}, "sites": [["La", "2c", 0.25, 0.25, 0.3099], ["Co", "2a", 0.75, 0.25, 0], ["Si", "2c", 0.25, 0.25, 0.8405]], "relaxed_in": "r²SCAN+rVV10", "starting_structure": "a calculated one from the Materials Project"}, "values": {"neel_temperature_K": null, "mean_field_temperature_K": null, "curie_weiss_temperature_K": -46, "model_keeps_the_order": false, "magnon_bandwidth_meV": null, "mean_spins_with_what_they_induce_μB": {"Co": 0.51}, "chief_couplings": [{"pair": "Co–Co", "distance_Å": 2.86, "neighbours": 2, "spins": "opposed", "J_meV": -16.0}, {"pair": "Co–Co", "distance_Å": 2.86, "neighbours": 2, "spins": "parallel", "J_meV": 15.2}, {"pair": "Co–Co", "distance_Å": 4.05, "neighbours": 4, "spins": "opposed", "J_meV": -3.2}, {"pair": "Co–Co", "distance_Å": 5.72, "neighbours": 2, "spins": "parallel", "J_meV": 3.9}, {"pair": "Co–Co", "distance_Å": 5.72, "neighbours": 2, "spins": "parallel", "J_meV": 1.4}, {"pair": "Co–Co", "distance_Å": 6.4, "neighbours": 4, "spins": "opposed", "J_meV": -1.4}, {"pair": "Co–Co", "distance_Å": 6.4, "neighbours": 4, "spins": "parallel", "J_meV": -0.9}, {"pair": "Co–Co", "distance_Å": 8.1, "neighbours": 4, "spins": "parallel", "J_meV": -0.8}, {"pair": "Co–Co", "distance_Å": 8.59, "neighbours": 2, "spins": "parallel", "J_meV": 1.3}, {"pair": "Co–Co", "distance_Å": 8.59, "neighbours": 2, "spins": "opposed", "J_meV": 0.1}, {"pair": "Co–Co", "distance_Å": 9.21, "neighbours": 4, "spins": "parallel", "J_meV": 0.23}, {"pair": "Co–Co", "distance_Å": 9.21, "neighbours": 4, "spins": "parallel", "J_meV": 0.1}]}, "measured": ["Measurements find no magnetic order, by magnetic susceptibility, on a powder (Welter et al., Journal of Alloys and Compounds, 1994)."], "ground_state": {"method": "r²SCAN+rVV10", "program": "dft", "energy_above_hull_meV_per_atom": 0, "magnetic_order": "antiferromagnetic", "kind_of_order_is_decided_in_this_method": false}, "notes_on_the_results": {"notes": ["With all its spins parallel, the crystal lies 3.3 meV per spin above this order in r²SCAN+rVV10, which is far less than in the model. So its spins don't follow the model, and none of these values can be relied on.", "In this calculation it is a metal.", "All of one atom's couplings add up to: Co +86.8 meV. In such a sum each counts as positive where it favours this order. The model fades them out between 12 and 24 Å, and each sum is of the faded ones, though the chief couplings are given whole. Pairs that the crystal's symmetry relates have different couplings in this order, which no Heisenberg model on a rigid lattice would give. One cause may be that the order strains the cell, so that the pairs' lengths differ from those listed by up to 0.06 Å. The couplings are therefore averaged for all but the magnons, and then add up to: Co +20.6 meV. In the model, parallel spins lie 16 meV per spin above this order, with the structure held.", "Cooled in UppASD, the model ends in a spiral or canted state, 0.40 meV per spin below this order. That gain is 3.7% of the cooled state's energy. In that state the Co–Co pairs at 6.40 Å that are parallel in this order have a mean cosine of −0.77, and the Co–Co pairs at 6.40 Å that are opposed in this order have a mean cosine of +0.17.", "In a classical Monte Carlo (UppASD) the cooled state orders at 46 K, against 82 K in mean field. Since that state isn't the collinear order that was calculated, neither of its temperatures is given as a value. Couplings from small turns may not hold so far from the calculated order, so they suggest only that turning some spins would lower it. Moments this small change their size as they turn, which the model leaves out, so the temperatures may be wrong by a factor of two or more.", "The response is on a k-mesh of 432 points, with a smearing of 0.1 eV.", "A metal's distant couplings converge slowly. In our test on 142 metals of up to 16 atoms, by the force theorem, a k-mesh 1.5 times as fine, with the couplings faded out by 36 Å, changed the mean-field temperature by a median 1%. It changed those stiffnesses and magnon speeds that we would give as values by a median 3%, and one in ten by over 14%, and it reversed the order's stability against small turns in 9 of the metals.", "The remaining notes are on the crystal's structure and ground state.", "Learned potentials relaxed some other structures of this formula and put them higher, and DFT didn't calculate them, so one may still be lower.", "The magnetic order is undecided, since the lowest states are too close to rank with confidence.", "In its magnetic order, a distortion strains the crystal by up to 1.0%, which is averaged out in the structure that is given."]}, "run_times": {"this_property": ["r²SCAN single point (12 atoms, 72 k-points, spin-polarised, light settings): 16 s on 4 vCPUs (AMD EPYC).", "r²SCAN single point with exchange couplings (12 atoms, 432 k-points, spin-polarised): 5.7 min on 16 vCPUs (Intel Xeon).", "UppASD, classical Heisenberg Monte Carlo temperature scan with the model's ground state and spin waves (4 spins and 1,964 couplings per cell, supercells of some thousands of spins): 7.2 min on 2 vCPUs (Intel Xeon).", "Together these used 1.8 vCPU-hours."]}}